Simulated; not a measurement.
{"title": "Infrared bands before and after a step. Later ligand exchange, on hydroxylated α-Al₂O₃(0001), with 15.3 bridging OH per nm²: first MoF₆ binds at O–H and loses F as HF; and in this step the grafted group loses F as HF to another O–H", "sort": "later ligand exchange", "process": "Steps of this sort occur in a precursor's half-cycle of atomic layer deposition. These molecules and this surface are one of many combinations that were calculated for comparison, and need not be a working process.", "equation": "O–H* + O–MoF₅* → (O)₂MoF₄* + HF", "notation": "A star marks what is bound to the surface. The atoms before a grafted atom count the surface's hydrogens that its ligands have taken, and it may be bonded to more.", "surface": "hydroxylated α-Al₂O₃(0001), with 15.3 bridging OH per nm², carrying the product of O–H* + MoF₆ → O–MoF₅* + HF. Its Mo atom is bonded to one O of the face's own", "molecules": ["MoF₆, molybdenum hexafluoride", "HF, hydrogen fluoride"], "series": [{"series": "on several surfaces: first MoF₆ binds at X–H and loses F as HF; and in this step the grafted group loses F as HF to another X–H", "what_changes": "the surface", "here": "hydroxylated α-Al₂O₃(0001), with 15.3 bridging OH per nm²"}, {"series": "on hydroxylated α-Al₂O₃(0001), with 15.3 bridging OH per nm²: first MF₆ binds at O–H and loses F as HF; and in this step the grafted group loses F as HF to another O–H", "what_changes": "the central atom M", "here": "Mo"}, {"series": "on hydroxylated α-Al₂O₃(0001), with 15.3 bridging OH per nm²: MoF₆ loses one F after another, the first as it arrives from the gas", "what_changes": "the number of ligands already lost", "here": 1}], "method": {"structures": "The slab was cut from the bulk crystal, with 4 Al–O₃–Al layers, of which the lowest is held. Each outer Al was replaced by three H. Its back is bare and relaxed. The cell has r²SCAN+rVV10's own lattice constants. A learned potential (or in a few steps a rule) proposed the step's product, and r²SCAN+rVV10 in our DFT code relaxed it and the surface before the step. Lower forms may exist. The periodic cell is 12.58 by 12.58 Å at 120°, with about 10 Å of vacuum along z. For this record each method relaxed all but the 35 held atoms again, in that same cell, by our quasi-Newton optimiser on VASP's forces, to 0.015 eV/Å unless a doubt says otherwise.", "dft": "Plane-wave PAW DFT in VASP 6.6.1, with a cutoff of 520 eV, the Γ point alone, Gaussian smearing of 0.01 eV, a dipole correction, and no spin unless a note says so. A value is r²SCAN+rVV10's unless it names another method.", "vibrations": "Each method's force constants are from central differences of its forces, at ±0.03 Å, or ±0.015 Å for an H on C, N, O, F or another H. Only the atoms whose positions are listed move: the added and the reacting groups, some other groups whose bond to H the step stretches, shortens or turns, and some of the atoms that hold them. The others are held in place, and atoms that a translation of the slab relates share their constants.", "bands": "A band gathers nearby modes with one assignment, and gives their summed intensity and their mean wavenumber, weighted by the intensities of r²SCAN+rVV10's modes. Another method's modes, and those with every moving H replaced by D, are matched by overlap, and left out where that is poor. Modes under 300 cm⁻¹ aren't given, nor the slab's own, nor most that are dark because like groups move out of phase. A band's coupling is the kinetic energy that the held neighbours would have as free masses, as a share of its own. It's stated from 4%, where the band is less sure, and the band is left out from 8%, or from 30% for a ligand's own motion. Some that are given still lie among the slab's own phonons, and would mix with them.", "assignments": "Our code makes the assignments, by each bond's share of the potential energy and the bends' kinetic energies. Shares are rough for bends, and for bonds in a ring or a bridge, so a name with a share under half is unsure too. “On” lists a group's bonded neighbours, and a dash says nothing of a bond's order. Symmetric and antisymmetric compare a bridge's bonds to like atoms, and otherwise the like bonds of the atom that is named first. A skeletal bend changes the directions of the named atom's bonds to heavy atoms. Its share is scaled down above 1100 cm⁻¹, where such motion is mostly recoil. A group is called hydrogen-bonded if its H points towards a C, N, O or F within 2.2 Å, and weakly so within 2.6 Å. Those limits are 2.3 and 2.9 Å for a heavier chalcogen or halogen, and 1.8 and 2.05 Å for a hydride. A force constant is the Cartesian one between the bond's two atoms, along the bond, and not a valence one.", "intensities": "An intensity is the usual double-harmonic one, per mole of cells, for only the named directions of the field. The normal one is from the slope of the whole cell's dipole, so it includes the slab's screening, and is that for a field in the vacuum. That slope is found from the forces in fields of ±0.1 V/Å in PBEsol, and otherwise from the displacements. The in-plane one sums both directions, from PBEsol's Born charges by perturbation theory, with no dipole correction. These are rough on so few k-points, and what their sum misses zero by is taken off the slab's own heavy atoms.", "anharmonicity": "“With anharmonicity” is an estimate for stretches of H, which takes each bond as a Morse oscillator whose exponent is from DFT's forces at ±0.06 Å, with one exponent for all of a carbon's H. It's rough for hydrogen-bonded groups."}, "known_errors": ["Against 27 measured bands of groups on oxides and nitrides, mostly as powders or films, r²SCAN+rVV10's wavenumbers (with anharmonicity for stretches of H, and otherwise harmonic) are a median 1.5% off, or 27 cm⁻¹, with 11 too high. 25 are within 6%, and the worst is 9% off. Of 24 differences of 20 cm⁻¹ or more between like bands, 19 have the right sign, and their median error is 60%. 2 more measured bands couldn't be matched with a calculated one. 1 hadn't finished, and couldn't turn the verdict. That missed our marks, which were a median of 2.5%, nine in ten within 6%, four signs in five, and differences to 50%.", "Intensities weren't checked on surfaces. In 21 measured bands of 8 small gases, r²SCAN+rVV10's are a median 18% off, and lie between 0.7 and 1.6 times the measured ones, which are themselves unsure by 10 to 20%.", "The former's intensities of over 10 km/mol changed by a median of under 1% (at most 87%).", "The former's intensities of over 10 km/mol changed by a median 3% (at most 25%).", "Wavenumbers are unscaled, and are for this one structure at rest, with its periodic images moving in phase. Overtones, Fermi resonances, line widths, temperature, other conformers and sites, and coupling to groups that are held are all left out."], "before_the_step": {"moving_atoms": "AlMoH₈O₉F₅", "modes_given": "27 of 72", "bands": [{"assignment": "O–H stretch of OH on two Al", "at": "O126", "modes": 1, "harmonic_per_cm": {"r²SCAN+rVV10": 3858, "rev-vdW-DF2": 3725, "PBEsol": 3756}, "with_anharmonicity_per_cm": 3671, "harmonic_with_D_per_cm": 2809, "bond_Å": {"r²SCAN+rVV10": 0.958, "rev-vdW-DF2": 0.968, "PBEsol": 0.968}, "force_constant_eV_per_Å2": 50.9}, {"assignment": "O–H stretch of hydrogen-bonded OH on two Al", "at": "O114", "modes": 1, "harmonic_per_cm": {"r²SCAN+rVV10": 3826, "rev-vdW-DF2": 3692, "PBEsol": 3689}, "with_anharmonicity_per_cm": 3629, "harmonic_with_D_per_cm": 2787, "bond_Å": {"r²SCAN+rVV10": 0.958, "rev-vdW-DF2": 0.969, "PBEsol": 0.971}, "force_constant_eV_per_Å2": 50.3, "hydrogen_bond": "1.98 Å from H to F"}, {"assignment": "O–H stretch of weakly hydrogen-bonded OH on two Al", "at": "O116", "mixed_with": "O–H stretch of hydrogen-bonded OH on two Al (17%)", "modes": 1, "harmonic_per_cm": {"r²SCAN+rVV10": 3795, "rev-vdW-DF2": 3660, "PBEsol": 3678}, "with_anharmonicity_per_cm": 3606, "harmonic_with_D_per_cm": 2762, "bond_Å": {"r²SCAN+rVV10": 0.962, "rev-vdW-DF2": 0.973, "PBEsol": 0.973}, "force_constant_eV_per_Å2": 48.9, "hydrogen_bond": "2.25 Å from H to F"}, {"assignment": "O–H stretch of hydrogen-bonded OH on two Al", "at": "O113 O121 O123", "modes": 3, "harmonic_per_cm": {"r²SCAN+rVV10": 3769, "rev-vdW-DF2": 3630, "PBEsol": 3618}, "range_per_cm": [3759, 3782], "by_field_per_cm": {"normal": 3772, "in_plane": 3767}, "with_anharmonicity_per_cm": 3572, "harmonic_with_D_per_cm": 2744, "bond_Å": {"r²SCAN+rVV10": 0.962, "rev-vdW-DF2": 0.973, "PBEsol": 0.975}, "force_constant_eV_per_Å2": 48.6, "hydrogen_bond": "1.92 Å from H to F"}, {"assignment": "O–H stretch of hydrogen-bonded OH on two Al", "at": "O124", "modes": 1, "harmonic_per_cm": {"r²SCAN+rVV10": 3671, "rev-vdW-DF2": 3506, "PBEsol": 3465}, "with_anharmonicity_per_cm": 3460, "harmonic_with_D_per_cm": 2675, "bond_Å": {"r²SCAN+rVV10": 0.967, "rev-vdW-DF2": 0.979, "PBEsol": 0.983}, "force_constant_eV_per_Å2": 46.2, "hydrogen_bond": "1.97 Å from H to O"}, {"assignment": "O–H stretch of hydrogen-bonded OH on two Al", "at": "O130", "modes": 1, "harmonic_per_cm": {"r²SCAN+rVV10": 3595, "rev-vdW-DF2": 3439, "PBEsol": 3417}, "with_anharmonicity_per_cm": 3387, "harmonic_with_D_per_cm": 2617, "normal_intensity_km_per_mol": {"r²SCAN+rVV10": 0.2, "rev-vdW-DF2": 0.2, "PBEsol": 0.2}, "bond_Å": {"r²SCAN+rVV10": 0.973, "rev-vdW-DF2": 0.985, "PBEsol": 0.988}, "force_constant_eV_per_Å2": 44.0, "hydrogen_bond": "2.07 Å from H to O"}, {"assignment": "bend of OH on two Al", "at": "O113 O116 O121 O124 O130", "modes": 6, "harmonic_per_cm": {"r²SCAN+rVV10": 949, "rev-vdW-DF2": 932, "PBEsol": 926}, "range_per_cm": [910, 994], "harmonic_with_D_per_cm": 723}, {"assignment": "Mo–O stretch of O on Al and Mo", "at": "O128", "modes": 1, "harmonic_per_cm": {"r²SCAN+rVV10": 872, "rev-vdW-DF2": 839, "PBEsol": 852}, "harmonic_with_D_per_cm": 872, "bond_Å": {"r²SCAN+rVV10": 1.759, "rev-vdW-DF2": 1.772, "PBEsol": 1.763}, "force_constant_eV_per_Å2": 31.9}, {"assignment": "bend of OH on two Al", "at": "O114 O116 O121 O123", "modes": 2, "harmonic_per_cm": {"r²SCAN+rVV10": 867, "rev-vdW-DF2": 844, "PBEsol": 832}, "range_per_cm": [858, 870], "by_field_per_cm": {"normal": 861, "in_plane": 867}, "harmonic_with_D_per_cm": 666}, {"assignment": "bend of OH on two Al", "at": "O116 O124 O126", "coupling_percent": 5, "modes": 2, "harmonic_per_cm": {"r²SCAN+rVV10": 794, "rev-vdW-DF2": 776, "PBEsol": 766}, "range_per_cm": [772, 800], "by_field_per_cm": {"normal": 776, "in_plane": 794}}, {"assignment": "bend of OH on two Al", "at": "O113 O121", "share_percent": 57, "mixed_with": "Mo–F stretch of F on Mo (35%)", "coupling_percent": 6, "modes": 1, "harmonic_per_cm": {"r²SCAN+rVV10": 717, "rev-vdW-DF2": 707, "PBEsol": 712}, "normal_intensity_km_per_mol": {"r²SCAN+rVV10": 0.5, "rev-vdW-DF2": 2.3, "PBEsol": 0.5}}, {"assignment": "Al–O stretch of OH on two Al", "at": "O113 O123", "share_percent": 67, "coupling_percent": 6, "modes": 2, "harmonic_per_cm": {"r²SCAN+rVV10": 701, "rev-vdW-DF2": 684, "PBEsol": 683}, "range_per_cm": [694, 706], "by_field_per_cm": {"normal": 696, "in_plane": 702}, "bond_Å": {"r²SCAN+rVV10": 1.801, "rev-vdW-DF2": 1.812, "PBEsol": 1.811}, "force_constant_eV_per_Å2": 12.0}, {"assignment": "symmetric Mo–F stretch of F on Mo", "at": "F155 F158", "share_percent": 33, "mixed_with": "Al–O stretch of OH on two Al (31%); bend of OH on two Al (22%)", "coupling_percent": 4, "modes": 1, "harmonic_per_cm": {"r²SCAN+rVV10": 684, "rev-vdW-DF2": 668, "PBEsol": 673}, "bond_Å": {"r²SCAN+rVV10": 1.858, "rev-vdW-DF2": 1.871, "PBEsol": 1.859}, "force_constant_eV_per_Å2": 22.3}, {"assignment": "Mo–F stretch of F on Mo", "at": "F155 F157 F158", "share_percent": 76, "modes": 1, "harmonic_per_cm": {"r²SCAN+rVV10": 675, "rev-vdW-DF2": 652, "PBEsol": 663}, "bond_Å": {"r²SCAN+rVV10": 1.87, "rev-vdW-DF2": 1.883, "PBEsol": 1.871}, "force_constant_eV_per_Å2": 20.5}, {"assignment": "antisymmetric Mo–F stretch of F on Mo", "at": "F155 F157 F159", "share_percent": 68, "mixed_with": "bend of OH on two Al (20%)", "coupling_percent": 5, "modes": 2, "harmonic_per_cm": {"r²SCAN+rVV10": 615, "rev-vdW-DF2": 598, "PBEsol": 606}, "range_per_cm": [611, 619], "bond_Å": {"r²SCAN+rVV10": 1.878, "rev-vdW-DF2": 1.891, "PBEsol": 1.88}, "force_constant_eV_per_Å2": 19.4}, {"assignment": "Mo–F stretch of F on Mo", "at": "F156", "share_percent": 51, "mixed_with": "Al–O stretch of OH on two Al (21%)", "coupling_percent": 9, "modes": 1, "harmonic_per_cm": {"r²SCAN+rVV10": 577, "rev-vdW-DF2": 557, "PBEsol": 561}, "bond_Å": {"r²SCAN+rVV10": 1.892, "rev-vdW-DF2": 1.906, "PBEsol": 1.896}, "force_constant_eV_per_Å2": 17.8}], "strongest_left_out_for_their_coupling": ["Al–O stretch of OH on two Al", "bend of OH on two Al", "skeletal bend at Al on six O", "skeletal bend at OH on two Al", "antisymmetric Al–O stretch of OH on two Al", "antisymmetric Mo–F stretch of F on Mo"], "positions_Å": "Al109 3.61 3.07 10.47; O113 2.44 1.99 11.31; O114 1.68 6.55 11.29; O116 6.02 5.15 11.34; O121 0.65 4.24 11.27; O123 5.15 2.63 11.30; O124 4.28 7.38 11.32; O126 8.72 5.76 11.30; O128 3.34 4.37 11.97; O130 7.66 3.10 11.37; H134 2.63 1.81 12.23; H135 1.62 6.45 12.24; H137 6.30 4.90 12.23; H141 0.74 4.55 12.18; H143 5.37 2.77 12.22; H144 4.59 6.48 11.48; H146 8.87 5.99 12.22; H152 8.41 3.71 11.42; Mo154 3.38 4.49 13.72; F155 3.31 4.47 15.60; F156 1.61 5.20 13.77; F157 2.73 2.74 13.89; F158 4.04 6.20 13.83; F159 5.13 3.83 13.82"}, "after_the_step": {"moving_atoms": "Al₄MoH₇O₉F₄", "modes_given": "26 of 75", "bands": [{"assignment": "O–H stretch of OH on two Al", "at": "O121", "modes": 1, "harmonic_per_cm": {"r²SCAN+rVV10": 3821, "rev-vdW-DF2": 3690, "PBEsol": 3714}, "with_anharmonicity_per_cm": 3634, "harmonic_with_D_per_cm": 2781, "bond_Å": {"r²SCAN+rVV10": 0.96, "rev-vdW-DF2": 0.971, "PBEsol": 0.971}, "force_constant_eV_per_Å2": 49.9}, {"assignment": "O–H stretch of weakly hydrogen-bonded OH on two Al", "at": "O113 O124", "modes": 2, "harmonic_per_cm": {"r²SCAN+rVV10": 3795, "rev-vdW-DF2": 3662, "PBEsol": 3680}, "range_per_cm": [3790, 3803], "with_anharmonicity_per_cm": 3607, "harmonic_with_D_per_cm": 2762, "bond_Å": {"r²SCAN+rVV10": 0.962, "rev-vdW-DF2": 0.973, "PBEsol": 0.973}, "force_constant_eV_per_Å2": 49.2, "hydrogen_bond": "2.24 Å from H to F"}, {"assignment": "O–H stretch of weakly hydrogen-bonded OH on two Al and Mo", "at": "O123", "modes": 1, "harmonic_per_cm": {"r²SCAN+rVV10": 3768, "rev-vdW-DF2": 3629, "PBEsol": 3612}, "with_anharmonicity_per_cm": 3573, "harmonic_with_D_per_cm": 2744, "normal_intensity_km_per_mol": {"r²SCAN+rVV10": 1.5, "rev-vdW-DF2": 1.1, "PBEsol": 0.9}, "bond_Å": {"r²SCAN+rVV10": 0.963, "rev-vdW-DF2": 0.974, "PBEsol": 0.976}, "force_constant_eV_per_Å2": 48.4, "hydrogen_bond": "2.30 Å from H to O"}, {"assignment": "O–H stretch of hydrogen-bonded OH on two Al", "at": "O126 O130", "modes": 2, "harmonic_per_cm": {"r²SCAN+rVV10": 3659, "rev-vdW-DF2": 3506, "PBEsol": 3458}, "range_per_cm": [3646, 3664], "with_anharmonicity_per_cm": 3450, "harmonic_with_D_per_cm": 2665, "bond_Å": {"r²SCAN+rVV10": 0.968, "rev-vdW-DF2": 0.981, "PBEsol": 0.984}, "force_constant_eV_per_Å2": 45.8, "hydrogen_bond": "1.98 Å from H to F or O"}, {"assignment": "O–H stretch of hydrogen-bonded OH on two Al", "at": "O114", "modes": 1, "harmonic_per_cm": {"r²SCAN+rVV10": 3587, "rev-vdW-DF2": 3434, "PBEsol": 3354}, "with_anharmonicity_per_cm": 3371, "harmonic_with_D_per_cm": 2612, "bond_Å": {"r²SCAN+rVV10": 0.972, "rev-vdW-DF2": 0.985, "PBEsol": 0.99}, "force_constant_eV_per_Å2": 44.0, "hydrogen_bond": "1.80 Å from H to F"}, {"assignment": "bend of OH on two Al", "at": "O114", "modes": 1, "harmonic_per_cm": {"r²SCAN+rVV10": 1058, "rev-vdW-DF2": 1045, "PBEsol": 1063}, "harmonic_with_D_per_cm": 797, "normal_intensity_km_per_mol": {"r²SCAN+rVV10": 0.3, "rev-vdW-DF2": 0.3, "PBEsol": 0.2}}, {"assignment": "bend of OH on two Al", "at": "O113 O126 O130", "share_percent": 76, "mixed_with": "bend of OH on two Al and Mo (15%)", "modes": 5, "harmonic_per_cm": {"r²SCAN+rVV10": 929, "rev-vdW-DF2": 916, "PBEsol": 923}, "range_per_cm": [864, 962], "by_field_per_cm": {"normal": 919, "in_plane": 930}, "harmonic_with_D_per_cm": 734}, {"assignment": "bend of OH on two Al", "at": "O114 O121 O124 O126", "share_percent": 70, "modes": 4, "harmonic_per_cm": {"r²SCAN+rVV10": 822, "rev-vdW-DF2": 808, "PBEsol": 802}, "range_per_cm": [803, 836]}, {"assignment": "antisymmetric Mo–O stretch of O on two Al and Mo", "at": "O116 O128", "share_percent": 32, "mixed_with": "bend of OH on two Al (19%); skeletal bend at Al on six O (18%)", "coupling_percent": 6, "modes": 1, "harmonic_per_cm": {"r²SCAN+rVV10": 738, "rev-vdW-DF2": 719, "PBEsol": 722}, "bond_Å": {"r²SCAN+rVV10": 1.849, "rev-vdW-DF2": 1.858, "PBEsol": 1.849}, "force_constant_eV_per_Å2": 18.1}, {"assignment": "Al–O stretch of OH on two Al", "at": "O113 O126", "share_percent": 43, "mixed_with": "bend of OH on two Al (19%)", "coupling_percent": 7, "modes": 3, "harmonic_per_cm": {"r²SCAN+rVV10": 708, "rev-vdW-DF2": 694, "PBEsol": 689}, "range_per_cm": [701, 719], "bond_Å": {"r²SCAN+rVV10": 1.798, "rev-vdW-DF2": 1.808, "PBEsol": 1.806}, "force_constant_eV_per_Å2": 12.2}, {"assignment": "bend of OH on two Al and Mo", "at": "O123", "share_percent": 33, "coupling_percent": 7, "modes": 2, "harmonic_per_cm": {"r²SCAN+rVV10": 688, "rev-vdW-DF2": 674, "PBEsol": 676}, "range_per_cm": [684, 689]}, {"assignment": "Al–O stretch of OH on two Al and Mo", "at": "O123", "share_percent": 26, "mixed_with": "Al–O stretch of O on two Al and Mo (16%)", "coupling_percent": 6, "modes": 1, "harmonic_per_cm": {"r²SCAN+rVV10": 646, "rev-vdW-DF2": 633, "PBEsol": 632}, "bond_Å": {"r²SCAN+rVV10": 1.836, "rev-vdW-DF2": 1.847, "PBEsol": 1.844}, "force_constant_eV_per_Å2": 9.4}, {"assignment": "symmetric Mo–F stretch of F on Mo", "at": "F157", "share_percent": 61, "coupling_percent": 5, "modes": 1, "harmonic_per_cm": {"r²SCAN+rVV10": 624, "rev-vdW-DF2": 603, "PBEsol": 605}, "bond_Å": {"r²SCAN+rVV10": 1.885, "rev-vdW-DF2": 1.899, "PBEsol": 1.885}, "force_constant_eV_per_Å2": 18.3}, {"assignment": "antisymmetric Mo–F stretch of F on Mo", "at": "F155 F157 F158 F159", "share_percent": 51, "coupling_percent": 12, "modes": 1, "harmonic_per_cm": {"r²SCAN+rVV10": 452, "rev-vdW-DF2": 438, "PBEsol": 439}, "harmonic_with_D_per_cm": 447, "normal_intensity_km_per_mol": {"r²SCAN+rVV10": 0.1, "rev-vdW-DF2": 0.1, "PBEsol": 0.0}, "bond_Å": {"r²SCAN+rVV10": 1.926, "rev-vdW-DF2": 1.944, "PBEsol": 1.934}, "force_constant_eV_per_Å2": 14.1}], "strongest_left_out_for_their_coupling": ["Al–O stretch of OH on two Al", "skeletal bend at Al on six O", "Mo–F stretch of F on Mo", "bend of OH on two Al", "Al–O stretch of OH on two Al and Mo", "antisymmetric Al–O stretch of OH on two Al"], "positions_Å": "Al100 1.81 5.22 10.11; Al102 6.29 3.65 10.05; Al109 3.54 3.07 10.38; Al112 7.18 6.25 10.49; O113 2.46 1.99 11.34; O114 1.62 6.63 11.36; O116 5.93 5.13 11.29; O121 0.69 4.22 11.31; O123 5.06 2.87 11.39; O124 4.23 7.35 11.34; O126 8.70 5.80 11.34; O128 3.35 4.63 11.32; O130 7.63 3.15 11.31; H134 2.76 1.88 12.24; H135 2.03 6.39 12.21; H141 0.82 4.51 12.22; H143 5.38 2.15 11.94; H144 4.36 7.63 12.25; H146 8.88 4.85 11.44; H152 7.33 3.27 12.22; Mo154 4.67 4.82 12.60; F155 6.10 3.85 13.49; F157 5.50 6.23 13.51; F158 3.78 3.43 13.56; F159 3.23 5.83 13.43"}, "difference_spectrum": {"about": "r²SCAN+rVV10's harmonic spectrum of the moving groups alone, after the step less before, for a field along the normal, with Gaussian lines 20 cm⁻¹ wide at half height. These are its largest peaks above 1120 cm⁻¹ that come from the bands given, each as the km/mol of one line of the same height. A band that only shifts makes a loss beside a gain, though one of the two can be too low or too weak to be listed. Gases aren't included. Nor are any groups that were held, whose intensities can change by as much or more, as an adsorbate screens or turns them.", "peaks": [{"per_cm": 3858, "mostly": "O–H stretch of OH on two Al"}, {"per_cm": 3827, "mostly": "O–H stretch of hydrogen-bonded OH on two Al"}, {"per_cm": 3808, "mostly": "O–H stretch of weakly hydrogen-bonded OH on two Al"}, {"per_cm": 3772, "mostly": "O–H stretch of hydrogen-bonded OH on two Al"}, {"per_cm": 3662, "mostly": "O–H stretch of hydrogen-bonded OH on two Al"}, {"per_cm": 3587, "mostly": "O–H stretch of hydrogen-bonded OH on two Al"}], "held_groups": "By PBEsol's forces in fields of ±0.1 V/Å, and with each bond as a local mode, the held bonds' stretches' summed normal intensity goes from 77 to 89 km/mol for 12 O–H."}, "run_times": ["r²SCAN+rVV10 relaxation in VASP, after a rough warm-up in PBEsol, 2 runs (157 to 159 atoms): 1,196 to 1,567 s each on 32 vCPUs (AMD EPYC).", "r²SCAN+rVV10 force constants and dipole derivatives by finite differences in VASP, after a rough warm-up in PBEsol, 20 runs (157 to 159 atoms): 1,423 to 8,788 s each on 32 vCPUs (AMD EPYC, Intel Xeon).", "rev-vdW-DF2 relaxation in VASP, after a rough warm-up in PBEsol, 2 runs (157 to 159 atoms): 1,306 to 1,766 s each on 16 vCPUs (AMD EPYC, Intel Xeon).", "rev-vdW-DF2 force constants and dipole derivatives by finite differences in VASP, after a rough warm-up in PBEsol, 16 runs (157 to 159 atoms): 1,955 to 13,310 s each on 16 vCPUs (AMD EPYC, Intel Xeon).", "PBEsol relaxation in VASP, after a rough warm-up in PBEsol, 2 runs (157 to 159 atoms): 912 to 1,456 s each on 16 vCPUs (AMD EPYC).", "PBEsol force constants and dipole derivatives by finite differences in VASP, after a rough warm-up in PBEsol, 16 runs (157 to 159 atoms): 975 to 6,131 s each on 16 vCPUs (AMD EPYC, Intel Xeon).", "PBEsol Born charges by perturbation theory in VASP, after a rough warm-up in PBEsol, 2 runs (157 to 159 atoms): 4,346 to 4,539 s each on 16 vCPUs (Intel Xeon).", "PBEsol forces in two fields along the normal in VASP, after a rough warm-up in PBEsol, 2 runs (157 to 159 atoms): 461 to 862 s each on 16 vCPUs (AMD EPYC, Intel Xeon)."]}